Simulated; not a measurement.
{"formula": "HfRh4Zn3", "space_group": "R-3m", "property": "electric field gradients and quadrupole couplings", "method": {"name": "r²SCAN", "program": "dft", "known_error": "In our tests on 74 crystals, 83 quadrupole couplings of various elements lay typically 10% from the measured ones, and within 25% four times in five, though small ones can be far off."}, "notes": ["The gradients are for atoms at rest. Vzz is the tensor's principal value of largest size. A coupling is the size of eQVzz/h, for the isotope's tabulated quadrupole moment Q (Stone, IAEA, INDC(NDS)-0833, 2021). A site's number counts its element's sites in the structure's order.", "Spin–orbit coupling is left out, which can move the gradients at and beside Hf. In our tests it moved some heavy elements' by next to nothing, and Bi's in Bi₂Se₃ by over half."], "caution": "Some of these results are doubtful; see the notes after them.", "structure": {"cell": {"a": 4.325, "c": 21.048}, "sites": [["Hf", "3a", 0, 0, 0], ["Rh", "6c", 0, 0, 0.1268], ["Rh", "6c", 0, 0, 0.3778], ["Zn", "3b", 0, 0, 0.5], ["Zn", "6c", 0, 0, 0.2492]], "relaxed_in": "r²SCAN", "starting_structure": "a calculated one from the Alexandria database"}, "values": {"sites": {"Hf": {"Vzz_1e21_V_per_m2": null}, "Rh1": {"Vzz_1e21_V_per_m2": 3.0, "asymmetry": 0.0}, "Rh2": {"Vzz_1e21_V_per_m2": -2.58, "asymmetry": 0.0}, "Zn1": {"Vzz_1e21_V_per_m2": -0.63, "asymmetry": 0.0, "Vzz_axis": "along c (towards a neighbouring Rh)", "isotope": "67Zn", "quadrupole_coupling_size_MHz": 1.87, "highest_NQR_line_MHz": 0.562}, "Zn2": {"Vzz_1e21_V_per_m2": 0.08, "asymmetry": 0.0, "Vzz_axis": "along c (towards a neighbouring Rh)", "isotope": "67Zn", "quadrupole_coupling_size_MHz": 0.229, "highest_NQR_line_MHz": 0.069}}}, "ground_state": {"method": "r²SCAN", "program": "dft", "energy_above_hull_meV_per_atom": 16, "magnetic_order": "none"}, "notes_on_the_results": {"notes": ["In 10²¹ V/m², Vzz comes out as −0.22 (asymmetry 0.00) at Hf. That isn't given as a value, since it changes much with the k-points.", "At Zn2, a coarser mesh of k-points changes the gradient by 23%.", "At Rh1 and Rh2, a coarser mesh of k-points may change the gradient by up to a quarter, or by 0.04 × 10²¹ V/m² where it is small.", "The remaining notes are on the crystal's structure and ground state.", "The crystal lies 16 meV per atom above another structure of this formula, one from OQMD in space group P4/mmm."]}, "run_times": {"this_property": ["r²SCAN single point with electric field gradients (8 atoms, 4,000 k-points): 22 s on 16 vCPUs (AMD EPYC).", "r²SCAN single point with electric field gradients (8 atoms, 1,728 k-points): 41 s on 4 vCPUs (AMD EPYC).", "Together these used 8.6 vCPU-minutes."]}}